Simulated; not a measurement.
{"material": "amorphous Si₄O₅N₂", "defect": "La in place of Si", "method": "These results are calculated by density functional theory, in the hybrid HSE06 unless a key names another functional. The film is modelled by 6 periodic cells, with no surface, which were chosen from 32 for a low energy, a wide gap and few dangling bonds. First learned NEP potentials quenched them from the melt at about 4 K/ps and a chosen density, with springs against gas molecules, and the learned PET-MAD-S 1.6 annealed those. r²SCAN then aged each by keeping whichever of over 100 local disturbances lowered it, and r²SCAN+rVV10 relaxed it to zero stress. Plain r²SCAN then relaxed its atoms once more. Each site is a random Si atom of a cell. The film only relaxes about the defect, and isn't melted or annealed with it, so an impurity that was there during growth may be bonded otherwise. Our plane-wave PAW DFT code relaxed each charge at fixed volume and spin, first in r²SCAN (500 eV) from distorted starts and from the neighbouring charges' structures, and then in HSE06 (450 eV) from the best of those, at the k-point (¼, ¼, ¼), with Γ too for the band edges. Spin–orbit coupling and zero-point motion are left out. Charged cells have Kumagai and Oba's correction, and vertical levels that of Gake et al., both in our own code, with the film's dielectric constants from perturbation theory in r²SCAN, at Γ in one to three of its cells.", "known_error": "In our tests, mostly on vacancies, H and main-group guests in oxides and nitrides, a site's thermodynamic level in HSE06 moved by 0.05 eV in VASP at the same structures (root mean square), by 0.2 in a cell four times as large, and by 0.2 with 60% more starts, which moved a mean of six sites by 0.1. Most hardly moved, and a few by 1 eV or more. Those starts moved HSE06's vertical levels by 0.4 eV, and formation energies in both HSE06 and r²SCAN by 0.2, apart from two sites in Si₃N₄. Where we compared them, HSE06's gaps of such cells lay from about 1.5 eV under measured ones (SiO₂ and AlN) to about 1 over (Nb₂O₅), so whether a level near an edge is in a real film's gap isn't settled.", "check_against_measurements": "We found no measured level of an identified defect in an amorphous nitride. In HSE06, eleven vertical levels in amorphous oxides were 0.9 eV from measured absorption, photoemission and detrapping energies (root mean square), which misses our bar of 0.6, though an absorption also has the attraction that these leave out. The error in a change was 1.2 eV, against 2.1 for predicting none. HSE06's thermodynamic levels in two silicate glasses failed against redox potentials in melts: under 80% of pairs were in order, and changes were worse than predicting none. A melt compensates each charge and these cells don't, and the errors follow the defect's charge, by about 1 eV for each unit.", "warnings": ["Some of these results are doubtful; see the notes after them."], "definitions": "A level is the Fermi level at which two relaxed charges are equal in energy, whatever barrier lies between them. A vertical level keeps the atoms of its first charge, and has no attraction between electron and hole. Each method's edges are its own highest filled and lowest empty levels of the same cell with nothing added. They can be tail states, and they and the film's own traps can lie on the miscoordinated atoms that a fast quench leaves. U is the level at which a charge gains an electron less that at which it loses one. It is given only at sites where every carrier is on or beside the defect, and the spin on the La changes in both steps with no bond between anions made or broken, so its mean needn't be the difference of the mean levels. A carrier counts as spread if under about half of it lies in a sphere of 15 atoms' volume. So small a cell can't hold a shallow, hydrogen-like state. A state with no unpaired electron is spin-restricted. Each method has its own state of each charge, which is the lowest that it found, except that one with a spread carrier has to be 0.7 eV lower to count, and one with a carrier trapped elsewhere 0.5 eV. Charges that weren't tried can be lower, as the film itself can trap further carriers. A bond is any contact within 0.45 Å of the covalent radii's sum that no third atom bridges at over 80°. Formation energies have the Fermi level at the method's own valence edge, and exchange atoms with double hcp La and Si. They leave out what the glass itself gained, where undoing the defect shows a gain. If the La held all the change, its formal valence would be the charge plus 4. An atom's spin or share is that in its Voronoi cell.", "charges_tried": ["0", "−1"], "site": "4 of 6", "place_angstrom": [7.81, 7.39, 3.3], "bonds_of_the_Si_that_was_there_in_r2scan": "O at 1.59, O at 1.60, O at 1.62, O at 1.62 Å", "the_host_cells_atoms_by_number_of_bonds_in_r2scan": {"N": {"3": 20}, "O": {"2": 50}, "Si": {"4": 40}}, "structure_before_relaxing_made_from_the_r2scan_host": {"lattice_angstrom": [[11.634, 0.081, 0.13], [0.072, 10.887, 0.218], [0.131, 0.229, 11.407]], "positions_angstrom": {"N1": [5.5, 7.4, 11.11], "N2": [5.78, 10.94, 4.86], "N3": [0.69, 7.97, 0.64], "N4": [2.12, 9.98, 9.23], "N5": [9.8, 7.62, 12.07], "N6": [10.91, 5.09, 2.33], "N7": [3.94, 0.5, 9.6], "N8": [4.57, 8.75, 9.26], "N9": [9.28, 4.69, 0.34], "N10": [4.95, 4.87, 10.03], "N11": [6.13, 4.45, 7.3], "N12": [11.59, 7.49, 3.46], "N13": [0.51, 0.34, 4.69], "N14": [11.84, 6.14, 11.01], "N15": [1.89, 5.86, 1.93], "N16": [-0.2, 3.01, 0.3], "N17": [7.74, 4.02, 9.64], "N18": [2.92, 6.78, 10.64], "N19": [6.68, 0.52, 10.71], "N20": [10.61, 3.16, 5.19], "O21": [3.92, 6.02, 3.93], "O22": [7.98, 4.08, 4.97], "O23": [8.92, 4.46, 7.3], "O24": [6.73, 4.95, 0.52], "O25": [9.63, 2.28, 8.35], "O26": [8.79, 9.92, 0.2], "O27": [10.57, 6.12, 5.68], "O28": [1.85, 9.17, 4.85], "O29": [2.54, 2.8, 7.56], "O30": [9.46, 2.97, 2.76], "O31": [3.2, 11.35, 3.69], "O32": [6.92, 0.56, 2.13], "O33": [2.06, 4.56, 9.42], "O34": [8.93, 7.74, 4.4], "O35": [6.54, 7.03, 8.44], "O36": [5.43, 2.13, 3.46], "O37": [8.08, 1.61, 4.38], "O38": [3.67, 5.8, 7.96], "O39": [4.35, 5.2, 1.32], "O40": [0.36, 2.37, 2.86], "O41": [11.3, 8.68, 9.73], "O42": [5.16, 6.63, 6.15], "O43": [5.59, 2.44, 9.02], "O44": [0.9, 9.08, 7.18], "O45": [1.57, 0.88, 11.17], "O46": [10.46, 4.46, 9.43], "O47": [3.73, 4.32, 5.83], "O48": [0.88, 5.04, 4.41], "O49": [5.04, 1.81, 0.3], "O50": [1.63, 2.74, 5.1], "O51": [3.3, 9.46, 11.58], "O52": [7.85, 8.63, 2.26], "O53": [4.09, 7.69, 2.33], "O54": [0.49, 4.34, 7.08], "O55": [3.92, 1.74, 5.64], "O56": [10.64, 1.11, 10.55], "O57": [4.25, 10.2, 7.05], "O58": [8.82, 10.91, 9.17], "O59": [4.41, 8.71, 4.84], "O60": [7.68, 6.39, 6.2], "O61": [1.29, 9.88, 2.48], "O62": [11.31, 11.01, 8.44], "O63": [7.36, 8.97, 9.81], "O64": [6.49, 8.84, 6.5], "O65": [10.79, 8.93, 5.56], "O66": [0.68, 2.49, 9.22], "O67": [7.64, 2.49, 0.63], "O68": [10.43, 9.51, 2.14], "O69": [8.31, 6.04, 2.57], "O70": [6.32, 7.25, 3.83], "Si71": [7.95, 4.17, 11.35], "Si72": [6.58, 1.28, 0.72], "Si73": [6.5, 7.27, 6.83], "Si74": [11.42, 4.7, 5.72], "Si75": [4.72, 7.48, 3.86], "Si76": [5.26, 1.36, 10.18], "Si77": [3.51, 6.12, 2.35], "Si78": [9.15, 8.89, 1.35], "Si79": [1.83, 10.48, 3.87], "Si80": [2.94, 2.93, 6.01], "Si81": [4.4, 1.12, 4.25], "Si82": [6.09, 8.05, 9.62], "Si83": [3.78, 10.1, 8.61], "Si84": [0.57, 9.61, 8.66], "Si85": [5.26, 9.67, 5.84], "Si86": [7.92, 10.36, 10.37], "Si87": [3.96, 8.17, 10.79], "Si88": [9.54, 5.86, 1.53], "Si89": [7.63, 4.78, 6.4], "Si90": [11.87, 8.76, 2.27], "Si91": [5.44, 5.73, 11.47], "Si92": [0.53, 9.64, 5.71], "Si93": [6.11, 3.98, 9.0], "Si94": [10.92, 4.71, 10.96], "Si95": [0.54, 5.82, 3.02], "Si96": [-0.7, 3.27, 1.98], "Si97": [10.08, 0.9, 9.03], "Si98": [10.47, 7.53, 4.8], "Si99": [3.39, 5.48, 9.53], "Si100": [2.67, 10.72, 10.69], "Si101": [0.36, 1.9, 10.71], "Si102": [11.21, 7.77, 11.09], "Si103": [0.3, 2.05, 4.48], "Si104": [6.72, 1.08, 3.67], "Si105": [1.36, 3.61, 8.29], "Si106": [9.04, 2.97, 4.35], "Si107": [9.17, 3.78, 8.72], "Si108": [1.47, 6.44, 0.34], "Si109": [4.63, 5.24, 6.79], "La110": [7.81, 7.39, 3.3]}}, "gap_in_hse06_ev": 5.61, "gap_in_r2scan_ev": 4.63, "levels": [{"charges": "0/−1", "above_valence_edge_in_hse06_ev": 1.67, "below_conduction_edge_in_hse06_ev": 3.94, "above_valence_edge_in_r2scan_ev": 1.1, "notes_on_hse06": ["Here the spin changes on the atoms beside the La, and hardly on the La itself."]}], "vertical_levels": [{"from_charge": "0", "to_charge": "−1", "above_valence_edge_in_hse06_ev": 3.75, "below_conduction_edge_in_hse06_ev": 1.85}], "states_in_hse06": [{"charge": "0", "unpaired_electrons": 1, "carriers": "on or beside the defect", "lowest_of_the_charges_tried_at_fermi_levels": "below 1.67 eV", "formation_energy_in_r2scan_ev": 3.26, "bonds_of_the_added_La": "O at 2.16, O at 2.16, O at 2.29, O at 2.72, O at 2.74, N at 2.82, O at 2.88, O at 3.10, N at 3.18 Å", "atoms_with_most_spin": [{"atom": "O34", "spin": 0.73, "from_the_added_atom_angstrom": 2.9, "bonds": "Si at 1.63, La at 2.88 Å"}, {"atom": "O69", "spin": 0.24, "from_the_added_atom_angstrom": 2.3, "bonds": "Si at 1.59, La at 2.29 Å"}], "unpaired_electrons_tried_in_either_method": [1], "starts": {"HSE06": 3, "r²SCAN": 12}, "largest_force_ev_per_angstrom": 0.017, "relaxed_positions_of_atoms_that_moved_over_0.15_angstrom": {"O21": [3.66, 6.1, 4.05], "O24": [6.77, 5.12, 0.44], "O26": [9.11, 9.82, -0.1], "O34": [9.0, 7.63, 3.96], "O39": [4.5, 5.34, 1.44], "O44": [0.71, 9.1, 7.15], "O52": [7.88, 9.18, 2.01], "O53": [4.16, 7.74, 2.49], "O56": [10.52, 1.27, 10.51], "O57": [4.31, 10.34, 7.13], "O58": [8.7, 11.05, 9.08], "O59": [4.18, 8.8, 5.08], "O65": [10.66, 8.87, 5.43], "O67": [7.57, 2.62, 0.67], "O68": [10.58, 9.6, 2.08], "O69": [8.49, 5.86, 2.7], "O70": [6.12, 7.4, 4.14], "Si75": [4.55, 7.51, 4.18], "Si78": [9.27, 9.04, 1.31], "Si92": [0.39, 9.61, 5.66], "Si98": [10.47, 7.47, 4.64], "La110": [6.82, 7.3, 2.1]}}, {"charge": "−1", "unpaired_electrons": 0, "lowest_of_the_charges_tried_at_fermi_levels": "above 1.67 eV", "formation_energy_in_r2scan_ev": 4.37, "correction_included_in_hse06_ev": 0.05, "bonds_of_the_added_La": "O at 2.17, O at 2.19, O at 2.26, O at 2.34, O at 2.86, O at 3.04, O at 3.16 Å", "unpaired_electrons_tried_in_either_method": [0], "starts": {"HSE06": 2, "r²SCAN": 8}, "largest_force_ev_per_angstrom": 0.019, "relaxed_positions_of_atoms_that_moved_over_0.15_angstrom": {"N1": [5.55, 7.47, 10.93], "N6": [11.12, 5.03, 2.29], "N8": [4.46, 8.74, 9.13], "N15": [2.03, 6.02, 1.97], "O21": [3.71, 6.11, 4.13], "O23": [8.93, 4.62, 7.37], "O24": [6.83, 5.14, 0.44], "O25": [9.72, 2.38, 8.24], "O26": [9.07, 9.68, -0.27], "O28": [1.7, 9.14, 4.75], "O34": [8.92, 7.74, 4.0], "O35": [6.47, 7.08, 8.18], "O38": [3.65, 5.67, 8.05], "O39": [4.6, 5.59, 1.49], "O41": [11.34, 8.55, 9.68], "O42": [4.93, 6.62, 6.21], "O52": [7.72, 9.01, 1.75], "O53": [4.3, 7.87, 2.79], "O56": [10.53, 1.24, 10.51], "O57": [4.31, 10.58, 7.22], "O58": [8.65, 11.16, 9.05], "O59": [4.05, 8.87, 5.35], "O63": [7.22, 9.13, 9.57], "O64": [6.38, 9.03, 6.71], "O67": [7.56, 2.6, 0.71], "O68": [10.43, 9.56, 1.97], "O69": [8.48, 5.5, 2.61], "O70": [6.12, 7.71, 4.66], "Si73": [6.42, 7.41, 6.48], "Si75": [4.49, 7.55, 4.5], "Si77": [3.6, 6.37, 2.52], "Si78": [9.16, 8.92, 1.16], "Si82": [6.04, 8.09, 9.35], "Si85": [5.17, 9.86, 6.02], "Si88": [9.66, 5.74, 1.6], "Si98": [10.33, 7.54, 4.63], "La110": [7.07, 7.17, 2.69]}}], "notes_on_the_results": {"warnings": ["HSE06 often shares a hole between two O in silica, as at five of our six sites of Al there, where spin resonance finds it on one."]}}